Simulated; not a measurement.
{"formula": "TeSe2", "space_group": "P-3m1", "property": "band gap under pressure", "method": {"name": "r²SCAN+rVV10, from cells of slightly less and more volume with the shape and atoms relaxed, at 0 K", "program": "dft", "known_error": "In our tests of r²SCAN on nine mostly stiff crystals without moments, the gap's dE/d ln V was on average 1.0 eV from the measured one and its dE/dP 7 meV per GPa, though a soft crystal's error per GPa can be many times that."}, "notes": ["Its molecules, chains or layers are only weakly bound to one another, so the modulus, and any slope per GPa, is rough.", "The remaining notes are on the crystal's structure and ground state.", "With spin–orbit coupling a gap in r²SCAN+rVV10 is usually too narrow, so it needn't be nearer the real one than the gap without."], "caution": "Some of these results are doubtful; see the notes after them.", "structure": {"cell": {"a": 3.944, "c": 6.107}, "sites": [["Te", "1a", 0, 0, 0], ["Se", "2d", "1/3", "2/3", 0.2727]], "relaxed_in": "r²SCAN+rVV10", "starting_structure": "a calculated one from the Alexandria database"}, "values": {"gap_slope_with_pressure_meV_per_GPa": -148, "gap_slope_with_log_volume_eV": 3.86, "least_direct_gap_slope_with_log_volume_eV": 3.86, "hydrostatic_bulk_modulus_GPa": 26.1}, "ground_state": {"method": "r²SCAN+rVV10", "program": "dft", "energy_above_hull_meV_per_atom": 12, "band_gap_eV": 0.15, "band_gap_with_spin_orbit_eV": 0.0, "magnetic_order": "none"}, "notes_on_the_results": {"notes": ["With 1% less and more volume (steps of 0.01 in ln V), and the shape and atoms relaxed, the pressure changes by +0.27 and −0.25 GPa, which is a bulk modulus of 26.1 GPa. Each 1% of volume changes a by 0.13% and c by 0.74%.", "The r²SCAN+rVV10 gap changes by −39 meV when squeezed and by +38 meV when stretched, so dE/d ln V is 3.86 eV and dE/dP is −147.6 meV per GPa.", "The gap stays direct, so the least direct gap has nearly the same slope.", "Spin–orbit coupling closes the gap in r²SCAN+rVV10, so these values, which leave it out, may be far off.", "The remaining notes are on the crystal's structure and ground state.", "The crystal lies 12 meV per atom above another structure of this formula, one from the Materials Project in space group C2, whose strongest bonds, judged by their lengths, form chains.", "In r²SCAN+rVV10, a gap as narrow as this crystal's is often half the real one, or less."]}, "run_times": {"this_property": ["r²SCAN+rVV10 relaxation in a fixed cell, 5 runs (3 atoms, 450 k-points): from 7 s (1 step) to 10 s (3 steps) on 4 vCPUs (AMD EPYC), summing to 41 s.", "r²SCAN+rVV10 single point with band energies, 3 runs (3 atoms, bands at 190 k-points): from 6 s (320 k-points) to 9 s (288 k-points) on 4 vCPUs (AMD EPYC), summing to 22 s.", "Together these used 4.2 vCPU-minutes."]}}